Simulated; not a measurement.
{"formula": "HfTiS4", "space_group": "P2/m", "property": "band gap under pressure", "method": {"name": "r²SCAN+rVV10, from cells of slightly less and more volume with the shape and atoms relaxed, at 0 K", "program": "dft", "known_error": "In our tests of r²SCAN on nine mostly stiff crystals without moments, the gap's dE/d ln V was on average 1.0 eV from the measured one and its dE/dP 7 meV per GPa, though a soft crystal's error per GPa can be many times that."}, "notes": ["Its molecules, chains or layers are only weakly bound to one another, so the modulus, and any slope per GPa, is rough.", "The slopes leave out spin–orbit coupling, which can change them."], "caution": "Some of these results are doubtful; see the notes after them.", "values": {"gap_slope_with_pressure_meV_per_GPa": null, "gap_slope_with_log_volume_eV": null, "least_direct_gap_slope_with_log_volume_eV": null, "hydrostatic_bulk_modulus_GPa": 31.4}, "structure": {"cell": {"a": 6.107, "b": 3.527, "c": 5.803, "beta": 90.07}, "sites": [["Hf", "1a", 0, 0, 0], ["Ti", "1e", 0.5, 0.5, 0], ["S", "2m", 0.344, 0, 0.2415], ["S", "2n", 0.1769, 0.5, 0.7517]], "relaxed_in": "r²SCAN+rVV10", "starting_structure": "a calculated one from the Alexandria database"}, "ground_state": {"method": "r²SCAN+rVV10", "program": "dft", "energy_above_hull_meV_per_atom": 18, "band_gap_eV": 0.56, "band_gap_with_spin_orbit_eV": 0.54, "magnetic_order": "none"}, "notes_on_the_results": {"notes": ["With 2% less and more volume (steps of 0.02 in ln V), and the shape and atoms relaxed, the pressure changes by +0.70 and −0.56 GPa, which is a bulk modulus of 31.4 GPa. Each 1% of volume changes a by 0.13%, b by 0.13% and c by 0.74%, and the angles too.", "The r²SCAN+rVV10 gap changes by −89 meV when squeezed and by +69 meV when stretched. Those make no single slope. The squeezed side alone gives a dE/d ln V of 4.47 eV and the stretched side 3.46, and neither counts as a result.", "The least direct gap changes by −94 meV when squeezed and by +32 meV when stretched. Those make no single slope. The squeezed side alone gives a dE/d ln V of 4.72 eV and the stretched side 1.60, and neither counts as a result.", "The remaining notes are on the crystal's structure and ground state.", "At its size, the gap in r²SCAN+rVV10 is typically 20 to 40% too narrow, by our tests, and can be under half the real one."]}, "run_times": {"this_property": ["r²SCAN+rVV10 relaxation in a fixed cell, 7 runs (6 atoms, 288 k-points): from 7 s (1 step) to 12 s (3 steps) on 16 vCPUs, summing to 66 s.", "r²SCAN+rVV10 single point with band energies, 3 runs (6 atoms): from 10 s (180 k-points, bands at 75 k-points) to 13 s (180 k-points, bands at 76 k-points) on 4 vCPUs (Intel Xeon), summing to 34 s.", "Together these used 20 vCPU-minutes."]}}